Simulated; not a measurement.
{"material": "amorphous Hf₀.₉Ta₀.₁O₁.₄₉N₀.₃₇ on GaN", "family": "amorphous insulators on GaN and silicon carbide", "design": {"channel": "GaN", "host": "Hf", "guest": "Ta", "share": 0.1, "nitrogen": 0.2}, "what": "one periodic stack of partly crystallised Hf₀.₉Ta₀.₁O₁.₄₉N₀.₃₇ and GaN(0001), with two interfaces", "formula": "Ga120Hf34Ta4H18N136O63", "method": "Quenched from the melt with the learned potential PET-MAD, and partly relaxed in r²SCAN with the channel's inner planes held. The barriers use this stack's line-up, HSE06 edges for the channel, and dielectric-dependent PBE0 edges for the vibrating glass. The channel is two mirrored halves, whose backs are capped with hydrogen and face each other across a gap.", "check_against_measurements": {"summary": "Barriers for holes were compared with 18 photoemission values from three groups, mostly of simple oxides on GaN. A change of insulator within one group's values was 0.63 eV off, against 1.03 eV for predicting no change, but among the metal oxides alone it was hardly better than predicting no change. Barriers for electrons failed the same check (1.6 eV off, no better than no change), and oxynitrides, the interface's own dipole and the other properties are unchecked.", "properties": {"barrier for holes": {"bar": "missed, with an error in a change of 0.63 eV, where 0.5 was allowed and predicting no change gives 1.03", "least_change_taken_as_resolved": "0.65 eV"}}, "failed": {"barrier for electrons": "an error in a change of 1.63 eV, against a bar of 0.50 and 1.60 for predicting no change"}}, "known_limit": "Against 12 measured cases on GaN and SiC, ten of this method's conduction edges were within about 0.8 eV, as often high as low. MgO's was about 3 eV too low, and that of an oxide of Al and Ti 1.5 eV too high. So a change in the barrier for electrons between insulators was no better than predicting none.", "caveats": ["By our own rule, a cell is partly crystallised if its cations' strongest Bragg peak is over half a perfect crystal's. Glassy ones have 0.15 to 0.4 of it, and some lie between.", "The hybrid's gaps of these glasses can miss those of real films by about 2 eV either way. Silica's is 9.9 eV against a measured 8.9 (Afanas'ev and Stesmans, 2000), and MgO's barriers on GaN are 2.3 eV for holes and 0.1 for electrons, against a measured 1.2 and 2.8 (Supardan and colleagues, 2019)."], "against_photoemission": "This very pair wasn't compared. In the check's HfO₂ on GaN, the barrier for holes is 0.31 eV above the median of 2 series of measurements (whose values span 1.3 eV). Nitrogen moves the valence edge, and this design may miss by another amount.", "quench_ps": 13.8, "partly_crystallised": true, "strongest_bragg_peak_of_the_cations": 0.571, "barriers_ev": {"electrons": 0.9, "holes": 0.531}, "r2scan_gap_at_one_k_point_ev": 2.292, "largest_force_left_ev_angstrom": 0.064, "structure_from_learned_potential": {"lattice_angstrom": [[9.567, 5.524, 0.0], [-9.567, 5.524, 0.0], [0.0, 0.0, 44.246]], "sites_fractional": [["Ga", 0.9983, 0.4983, 0.6325], ["Ga", 0.1673, 0.8303, 0.6348], ["Ga", 0.9983, 0.0003, 0.6329], ["Ga", 0.171, 0.3364, 0.6347], ["Ga", 0.3335, 0.6673, 0.6352], ["Ga", 0.3349, 0.1701, 0.6335], ["Ga", 0.5047, 0.5029, 0.6325], ["Ga", 0.668, 0.8392, 0.6352], ["Ga", 0.5009, 0.0009, 0.6334], ["Ga", 0.671, 0.34, 0.6342], ["Ga", 0.8416, 0.6727, 0.631], ["Ga", 0.8354, 0.1685, 0.6342], ["N", 0.1665, 0.6652, 0.6193], ["N", 0.3327, 0.0004, 0.6204], ["N", 0.1665, 0.167, 0.6199], ["N", 0.3378, 0.5037, 0.6196], ["N", 0.5008, 0.8342, 0.6196], ["N", 0.503, 0.335, 0.619], ["N", 0.6711, 0.6734, 0.6203], ["N", 0.8328, 0.0022, 0.6194], ["N", 0.6685, 0.1704, 0.6205], ["N", 0.8356, 0.503, 0.6181], ["N", 0.0068, 0.839, 0.6186], ["N", 0.0027, 0.3327, 0.6197], ["Ga", 0.167, 0.6667, 0.5755], ["Ga", 0.3329, 0.9998, 0.5758], ["Ga", 0.1667, 0.1669, 0.5756], ["Ga", 0.3336, 0.5008, 0.5756], ["Ga", 0.4999, 0.8329, 0.5756], ["Ga", 0.5007, 0.3335, 0.5751], ["Ga", 0.667, 0.6681, 0.5755], ["Ga", 0.8328, 0.0001, 0.5754], ["Ga", 0.667, 0.1672, 0.5758], ["Ga", 0.8336, 0.4999, 0.5746], ["Ga", 0.0018, 0.8346, 0.5749], ["Ga", 0.0006, 0.333, 0.5755], ["N", 0.0, 0.5, 0.561], ["N", 0.1667, 0.8333, 0.561], ["N", 0.0, 0.0, 0.561], ["N", 0.1667, 0.3333, 0.561], ["N", 0.3333, 0.6667, 0.561], ["N", 0.3333, 0.1667, 0.561], ["N", 0.5, 0.5, 0.561], ["N", 0.6667, 0.8333, 0.561], ["N", 0.5, 0.0, 0.561], ["N", 0.6667, 0.3333, 0.561], ["N", 0.8333, 0.6667, 0.561], ["N", 0.8333, 0.1667, 0.561], ["Ga", 0.0, 0.5, 0.5167], ["Ga", 0.1667, 0.8333, 0.5167], ["Ga", 0.0, 0.0, 0.5167], ["Ga", 0.1667, 0.3333, 0.5167], ["Ga", 0.3333, 0.6667, 0.5167], ["Ga", 0.3333, 0.1667, 0.5167], ["Ga", 0.5, 0.5, 0.5167], ["Ga", 0.6667, 0.8333, 0.5167], ["Ga", 0.5, 0.0, 0.5167], ["Ga", 0.6667, 0.3333, 0.5167], ["Ga", 0.8333, 0.6667, 0.5167], ["Ga", 0.8333, 0.1667, 0.5167], ["N", 0.1667, 0.6667, 0.5023], ["N", 0.3333, 1.0, 0.5023], ["N", 0.1667, 0.1667, 0.5023], ["N", 0.3333, 0.5, 0.5023], ["N", 0.5, 0.8333, 0.5023], ["N", 0.5, 0.3333, 0.5023], ["N", 0.6667, 0.6667, 0.5023], ["N", 0.8333, 1.0, 0.5023], ["N", 0.6667, 0.1667, 0.5023], ["N", 0.8333, 0.5, 0.5023], ["N", 0.0, 0.8333, 0.5023], ["N", 1.0, 0.3333, 0.5023], ["Ga", 0.1667, 0.6667, 0.458], ["Ga", 0.3333, 1.0, 0.458], ["Ga", 0.1667, 0.1667, 0.458], ["Ga", 0.3333, 0.5, 0.458], ["Ga", 0.5, 0.8333, 0.458], ["Ga", 0.5, 0.3333, 0.458], ["Ga", 0.6667, 0.6667, 0.458], ["Ga", 0.8333, 1.0, 0.458], ["Ga", 0.6667, 0.1667, 0.458], ["Ga", 0.8333, 0.5, 0.458], ["Ga", 0.0, 0.8333, 0.458], ["Ga", 1.0, 0.3333, 0.458], ["N", 0.0, 0.5, 0.4436], ["N", 0.1667, 0.8333, 0.4436], ["N", 0.0, 0.0, 0.4436], ["N", 0.1667, 0.3333, 0.4436], ["N", 0.3333, 0.6667, 0.4436], ["N", 0.3333, 0.1667, 0.4436], ["N", 0.5, 0.5, 0.4436], ["N", 0.6667, 0.8333, 0.4436], ["N", 0.5, 0.0, 0.4436], ["N", 0.6667, 0.3333, 0.4436], ["N", 0.8333, 0.6667, 0.4436], ["N", 0.8333, 0.1667, 0.4436], ["Ga", 0.0, 0.5, 0.3993], ["Ga", 0.1667, 0.8333, 0.3993], ["Ga", 0.0, 0.0, 0.3993], ["Ga", 0.1667, 0.3333, 0.3993], ["Ga", 0.3333, 0.6667, 0.3993], ["Ga", 0.3333, 0.1667, 0.3993], ["Ga", 0.5, 0.5, 0.3993], ["Ga", 0.6667, 0.8333, 0.3993], ["Ga", 0.5, 0.0, 0.3993], ["Ga", 0.6667, 0.3333, 0.3993], ["Ga", 0.8333, 0.6667, 0.3993], ["Ga", 0.8333, 0.1667, 0.3993], ["N", 0.1667, 0.6667, 0.3849], ["N", 0.3333, 1.0, 0.3849], ["N", 0.1667, 0.1667, 0.3849], ["N", 0.3333, 0.5, 0.3849], ["N", 0.5, 0.8333, 0.3849], ["N", 0.5, 0.3333, 0.3849], ["N", 0.6667, 0.6667, 0.3849], ["N", 0.8333, 1.0, 0.3849], ["N", 0.6667, 0.1667, 0.3849], ["N", 0.8333, 0.5, 0.3849], ["N", 0.0, 0.8333, 0.3849], ["N", 1.0, 0.3333, 0.3849], ["H", 0.3333, 1.0, 0.3618], ["H", 0.1667, 0.1667, 0.3618], ["H", 0.3333, 0.5, 0.3618], ["H", 0.5, 0.8333, 0.3618], ["H", 0.6667, 0.6667, 0.3618], ["H", 0.6667, 0.1667, 0.3618], ["H", 0.8333, 0.5, 0.3618], ["H", 0.0, 0.8333, 0.3618], ["H", 1.0, 0.3333, 0.3618], ["Ga", 0.002, 0.5007, 0.9999], ["Ga", 0.1641, 0.8324, 0.999], ["Ga", 0.9951, 0.9928, 0.0001], ["Ga", 0.1699, 0.3335, 0.9971], ["Ga", 0.3333, 0.668, 0.0004], ["Ga", 0.3318, 0.1645, 0.9993], ["Ga", 0.5053, 0.5002, 0.9999], ["Ga", 0.6641, 0.8341, 0.0014], ["Ga", 0.4997, 0.0017, 0.0011], ["Ga", 0.6679, 0.3336, 0.0024], ["Ga", 0.835, 0.668, 0.0014], ["Ga", 0.836, 0.1658, 0.9995], ["N", 0.1675, 0.6685, 0.0146], ["N", 0.3323, 1.0, 0.0144], ["N", 0.1636, 0.1637, 0.0128], ["N", 0.3372, 0.5009, 0.0137], ["N", 0.4979, 0.8348, 0.015], ["N", 0.4985, 0.3307, 0.0147], ["N", 0.6672, 0.668, 0.0144], ["N", 0.8323, 0.9996, 0.0148], ["N", 0.6694, 0.1665, 0.0145], ["N", 0.8353, 0.5007, 0.0149], ["N", 0.9998, 0.8317, 0.0156], ["N", 0.0025, 0.3318, 0.0135], ["Ga", 0.167, 0.6674, 0.0585], ["Ga", 0.3328, 0.9999, 0.0585], ["Ga", 0.1663, 0.1667, 0.0578], ["Ga", 0.3337, 0.4999, 0.0581], ["Ga", 0.4994, 0.8334, 0.059], ["Ga", 0.4992, 0.3328, 0.0588], ["Ga", 0.6666, 0.6666, 0.0588], ["Ga", 0.8336, 0.0004, 0.0588], ["Ga", 0.6675, 0.1664, 0.0589], ["Ga", 0.8344, 0.5005, 0.059], ["Ga", 0.0005, 0.8334, 0.0591], ["Ga", 0.0008, 0.3331, 0.058], ["N", 0.0, 0.5, 0.0732], ["N", 0.1667, 0.8333, 0.0732], ["N", 0.0, 0.0, 0.0732], ["N", 0.1667, 0.3333, 0.0732], ["N", 0.3333, 0.6667, 0.0732], ["N", 0.3333, 0.1667, 0.0732], ["N", 0.5, 0.5, 0.0732], ["N", 0.6667, 0.8333, 0.0732], ["N", 0.5, 0.0, 0.0732], ["N", 0.6667, 0.3333, 0.0732], ["N", 0.8333, 0.6667, 0.0732], ["N", 0.8333, 0.1667, 0.0732], ["Ga", 0.0, 0.5, 0.1174], ["Ga", 0.1667, 0.8333, 0.1174], ["Ga", 0.0, 0.0, 0.1174], ["Ga", 0.1667, 0.3333, 0.1174], ["Ga", 0.3333, 0.6667, 0.1174], ["Ga", 0.3333, 0.1667, 0.1174], ["Ga", 0.5, 0.5, 0.1174], ["Ga", 0.6667, 0.8333, 0.1174], ["Ga", 0.5, 0.0, 0.1174], ["Ga", 0.6667, 0.3333, 0.1174], ["Ga", 0.8333, 0.6667, 0.1174], ["Ga", 0.8333, 0.1667, 0.1174], ["N", 0.1667, 0.6667, 0.1319], ["N", 0.3333, 1.0, 0.1319], ["N", 0.1667, 0.1667, 0.1319], ["N", 0.3333, 0.5, 0.1319], ["N", 0.5, 0.8333, 0.1319], ["N", 0.5, 0.3333, 0.1319], ["N", 0.6667, 0.6667, 0.1319], ["N", 0.8333, 1.0, 0.1319], ["N", 0.6667, 0.1667, 0.1319], ["N", 0.8333, 0.5, 0.1319], ["N", 0.0, 0.8333, 0.1319], ["N", 1.0, 0.3333, 0.1319], ["Ga", 0.1667, 0.6667, 0.1761], ["Ga", 0.3333, 1.0, 0.1761], ["Ga", 0.1667, 0.1667, 0.1761], ["Ga", 0.3333, 0.5, 0.1761], ["Ga", 0.5, 0.8333, 0.1761], ["Ga", 0.5, 0.3333, 0.1761], ["Ga", 0.6667, 0.6667, 0.1761], ["Ga", 0.8333, 1.0, 0.1761], ["Ga", 0.6667, 0.1667, 0.1761], ["Ga", 0.8333, 0.5, 0.1761], ["Ga", 0.0, 0.8333, 0.1761], ["Ga", 1.0, 0.3333, 0.1761], ["N", 0.0, 0.5, 0.1906], ["N", 0.1667, 0.8333, 0.1906], ["N", 0.0, 0.0, 0.1906], ["N", 0.1667, 0.3333, 0.1906], ["N", 0.3333, 0.6667, 0.1906], ["N", 0.3333, 0.1667, 0.1906], ["N", 0.5, 0.5, 0.1906], ["N", 0.6667, 0.8333, 0.1906], ["N", 0.5, 0.0, 0.1906], ["N", 0.6667, 0.3333, 0.1906], ["N", 0.8333, 0.6667, 0.1906], ["N", 0.8333, 0.1667, 0.1906], ["Ga", 0.0, 0.5, 0.2348], ["Ga", 0.1667, 0.8333, 0.2348], ["Ga", 0.0, 0.0, 0.2348], ["Ga", 0.1667, 0.3333, 0.2348], ["Ga", 0.3333, 0.6667, 0.2348], ["Ga", 0.3333, 0.1667, 0.2348], ["Ga", 0.5, 0.5, 0.2348], ["Ga", 0.6667, 0.8333, 0.2348], ["Ga", 0.5, 0.0, 0.2348], ["Ga", 0.6667, 0.3333, 0.2348], ["Ga", 0.8333, 0.6667, 0.2348], ["Ga", 0.8333, 0.1667, 0.2348], ["N", 0.1667, 0.6667, 0.2493], ["N", 0.3333, 1.0, 0.2493], ["N", 0.1667, 0.1667, 0.2493], ["N", 0.3333, 0.5, 0.2493], ["N", 0.5, 0.8333, 0.2493], ["N", 0.5, 0.3333, 0.2493], ["N", 0.6667, 0.6667, 0.2493], ["N", 0.8333, 1.0, 0.2493], ["N", 0.6667, 0.1667, 0.2493], ["N", 0.8333, 0.5, 0.2493], ["N", 0.0, 0.8333, 0.2493], ["N", 1.0, 0.3333, 0.2493], ["H", 0.3333, 1.0, 0.2723], ["H", 0.1667, 0.1667, 0.2723], ["H", 0.3333, 0.5, 0.2723], ["H", 0.5, 0.8333, 0.2723], ["H", 0.6667, 0.6667, 0.2723], ["H", 0.6667, 0.1667, 0.2723], ["H", 0.8333, 0.5, 0.2723], ["H", 0.0, 0.8333, 0.2723], ["H", 1.0, 0.3333, 0.2723], ["O", 0.0337, 0.6909, 0.8476], ["Hf", 0.7049, 0.747, 0.7634], ["Hf", 0.1259, 0.0587, 0.8748], ["Ta", 0.0633, 0.5573, 0.8139], ["Hf", 0.7136, 0.5541, 0.6986], ["O", 0.49, 0.993, 0.6755], ["O", 0.134, 0.6159, 0.8981], ["O", 0.8676, 0.1949, 0.7963], ["O", 0.6381, 0.5323, 0.7727], ["O", 0.2658, 0.0282, 0.7818], ["O", 0.2039, 0.3329, 0.7384], ["Hf", 0.4245, 0.0991, 0.7059], ["O", 0.0957, 0.1789, 0.7878], ["O", 0.5949, 0.1735, 0.8504], ["Hf", 0.1425, 0.6203, 0.7003], ["Hf", 0.9938, 0.8197, 0.9309], ["Hf", 0.7009, 0.0432, 0.771], ["N", 0.7783, 0.4648, 0.7313], ["O", 0.6192, 0.2016, 0.7227], ["Hf", 0.441, 0.7764, 0.8192], ["O", 0.3875, 0.8815, 0.7894], ["O", 0.9422, 0.944, 0.9597], ["O", 0.684, 0.3374, 0.9602], ["O", 0.3372, 0.1723, 0.956], ["N", 0.527, 0.2956, 0.8064], ["Hf", 0.4831, 0.8295, 0.7014], ["O", 0.7062, 0.3767, 0.6753], ["O", 0.3369, 0.6762, 0.958], ["O", 0.7556, 0.3547, 0.9055], ["O", 0.1432, 0.8019, 0.6767], ["N", 0.2041, 0.3564, 0.9546], ["Ta", 0.5554, 0.4773, 0.815], ["O", 0.0576, 0.7134, 0.729], ["Hf", 0.2034, 0.1387, 0.7536], ["O", 0.3171, 0.1202, 0.846], ["N", 0.8659, 0.4575, 0.788], ["O", 0.8049, 0.9326, 0.7851], ["O", 0.6703, 0.7619, 0.9082], ["O", 0.8649, 0.6854, 0.6729], ["O", 0.3672, 0.3967, 0.7868], ["Hf", 0.7138, 0.4968, 0.9328], ["O", 0.4976, 0.6843, 0.7855], ["Ta", 0.907, 0.6172, 0.7624], ["Hf", 0.2263, 0.7897, 0.873], ["Hf", 0.3386, 0.5379, 0.7589], ["N", 0.0909, 0.6991, 0.7847], ["N", 0.9345, 0.4145, 0.8462], ["O", 0.0953, 0.1963, 0.8466], ["Hf", 0.8653, 0.7095, 0.8355], ["O", 0.4993, 0.0245, 0.9584], ["N", 0.156, 0.8561, 0.9571], ["O", 0.6078, 0.1578, 0.7822], ["Hf", 0.166, 0.5011, 0.9344], ["O", 0.2863, 0.6746, 0.7384], ["O", 0.6199, 0.9594, 0.8157], ["Hf", 0.4904, 0.779, 0.9268], ["N", 0.8228, 0.7356, 0.729], ["N", 0.4111, 0.2553, 0.7344], ["O", 0.0211, 0.4391, 0.7292], ["O", 0.3694, 0.8527, 0.9085], ["Hf", 0.0153, 0.299, 0.761], ["Ta", 0.9418, 0.4706, 0.8876], ["Hf", 0.8383, 0.0174, 0.7051], ["Hf", 0.9167, 0.061, 0.822], ["N", 0.8399, 0.1637, 0.7358], ["N", 0.7119, 0.4847, 0.8414], ["O", 0.6426, 0.8445, 0.9598], ["O", 0.9872, 0.477, 0.6745], ["O", 0.8384, 0.1671, 0.6768], ["N", 0.1676, 0.9158, 0.896], ["O", 0.386, 0.5737, 0.9088], ["Hf", 0.5994, 0.3219, 0.758], ["O", 0.0164, 0.0333, 0.7293], ["O", 0.9625, 0.9768, 0.904], ["O", 0.5105, 0.7798, 0.8635], ["N", 0.326, 0.6775, 0.6776], ["O", 0.8147, 0.0754, 0.8559], ["O", 0.8882, 0.6249, 0.905], ["Hf", 0.4788, 0.2668, 0.8724], ["O", 0.5355, 0.4837, 0.9579], ["O", 0.3959, 0.9227, 0.8464], ["O", 0.5555, 0.4491, 0.9005], ["O", 0.2147, 0.9831, 0.7252], ["Hf", 0.3231, 0.9911, 0.9323], ["N", 0.6576, 0.0057, 0.9091], ["Hf", 0.5445, 0.6172, 0.8771], ["O", 0.2082, 0.3451, 0.6749], ["Hf", 0.6175, 0.0025, 0.8642], ["O", 0.9637, 0.9726, 0.6745], ["O", 0.4203, 0.935, 0.7294], ["O", 0.4711, 0.5573, 0.7266], ["Hf", 0.2285, 0.3517, 0.8198], ["O", 0.0247, 0.5052, 0.9591], ["Hf", 0.3597, 0.3466, 0.9347], ["Hf", 0.3588, 0.3694, 0.7008], ["O", 0.6687, 0.6879, 0.8371], ["O", 0.6648, 0.8682, 0.6779], ["O", 0.8357, 0.6622, 0.959], ["Hf", 0.8267, 0.323, 0.7057], ["O", 0.8165, 0.1412, 0.9566], ["N", 0.4124, 0.4477, 0.8459], ["O", 0.0035, 0.3609, 0.9058], ["O", 0.8642, 0.7309, 0.7906], ["Hf", 0.8065, 0.9707, 0.9311], ["Hf", 0.2464, 0.8484, 0.7573], ["Hf", 0.6688, 0.1712, 0.9333], ["O", 0.6546, 0.8833, 0.7363], ["Hf", 0.014, 0.8571, 0.7035], ["O", 0.357, 0.1927, 0.6753], ["Hf", 0.4222, 0.0712, 0.8131], ["Hf", 0.7449, 0.3324, 0.8228], ["N", 0.1553, 0.4607, 0.7931], ["O", 0.2424, 0.6545, 0.8369], ["O", 0.4927, 0.157, 0.9068], ["O", 0.2927, 0.2305, 0.8955], ["O", 0.9711, 0.9218, 0.8418], ["O", 0.5304, 0.4946, 0.6747]]}, "structure_after_r2scan": {"lattice_angstrom": [[9.567, 5.524, 0.0], [-9.567, 5.524, 0.0], [0.0, 0.0, 44.246]], "sites_fractional": [["Ga", 0.9968, 0.4963, 0.6327], ["Ga", 0.1655, 0.8281, 0.6353], ["Ga", 0.9972, 0.9983, 0.6334], ["Ga", 0.1698, 0.3342, 0.6347], ["Ga", 0.332, 0.6651, 0.6358], ["Ga", 0.3338, 0.1679, 0.6335], ["Ga", 0.503, 0.5003, 0.6325], ["Ga", 0.6667, 0.8374, 0.6353], ["Ga", 0.4999, 0.9992, 0.6336], ["Ga", 0.6693, 0.338, 0.6344], ["Ga", 0.8398, 0.6703, 0.6317], ["Ga", 0.8347, 0.167, 0.6343], ["N", 0.1653, 0.6637, 0.6196], ["N", 0.3314, 0.9981, 0.6205], ["N", 0.1654, 0.1648, 0.6199], ["N", 0.3365, 0.5017, 0.6197], ["N", 0.4996, 0.8325, 0.6198], ["N", 0.5017, 0.333, 0.6189], ["N", 0.67, 0.6714, 0.6204], ["N", 0.832, 0.0004, 0.6195], ["N", 0.6676, 0.1687, 0.6206], ["N", 0.8343, 0.5015, 0.6183], ["N", 0.005, 0.8366, 0.6189], ["N", 0.0018, 0.3314, 0.6197], ["Ga", 0.1669, 0.6666, 0.5757], ["Ga", 0.3326, 0.9994, 0.5759], ["Ga", 0.1665, 0.1666, 0.5757], ["Ga", 0.3335, 0.5007, 0.5757], ["Ga", 0.4997, 0.8327, 0.5758], ["Ga", 0.5005, 0.3331, 0.5752], ["Ga", 0.667, 0.6679, 0.5757], ["Ga", 0.8328, 0.9999, 0.5755], ["Ga", 0.6669, 0.1671, 0.5759], ["Ga", 0.8334, 0.4999, 0.5748], ["Ga", 0.0016, 0.8343, 0.5752], ["Ga", 0.0005, 0.3329, 0.5756], ["N", 0.0, 0.5, 0.561], ["N", 0.1667, 0.8333, 0.561], ["N", 0.0, 0.0, 0.561], ["N", 0.1667, 0.3333, 0.561], ["N", 0.3333, 0.6667, 0.561], ["N", 0.3333, 0.1667, 0.561], ["N", 0.5, 0.5, 0.561], ["N", 0.6667, 0.8333, 0.561], ["N", 0.5, 0.0, 0.561], ["N", 0.6667, 0.3333, 0.561], ["N", 0.8333, 0.6667, 0.561], ["N", 0.8333, 0.1667, 0.561], ["Ga", 0.0, 0.5, 0.5167], ["Ga", 0.1667, 0.8333, 0.5167], ["Ga", 0.0, 0.0, 0.5167], ["Ga", 0.1667, 0.3333, 0.5167], ["Ga", 0.3333, 0.6667, 0.5167], ["Ga", 0.3333, 0.1667, 0.5167], ["Ga", 0.5, 0.5, 0.5167], ["Ga", 0.6667, 0.8333, 0.5167], ["Ga", 0.5, 0.0, 0.5167], ["Ga", 0.6667, 0.3333, 0.5167], ["Ga", 0.8333, 0.6667, 0.5167], ["Ga", 0.8333, 0.1667, 0.5167], ["N", 0.1667, 0.6667, 0.5023], ["N", 0.3333, 1.0, 0.5023], ["N", 0.1667, 0.1667, 0.5023], ["N", 0.3333, 0.5, 0.5023], ["N", 0.5, 0.8333, 0.5023], ["N", 0.5, 0.3333, 0.5023], ["N", 0.6667, 0.6667, 0.5023], ["N", 0.8333, 1.0, 0.5023], ["N", 0.6667, 0.1667, 0.5023], ["N", 0.8333, 0.5, 0.5023], ["N", 0.0, 0.8333, 0.5023], ["N", 1.0, 0.3333, 0.5023], ["Ga", 0.1667, 0.6667, 0.458], ["Ga", 0.3333, 1.0, 0.458], ["Ga", 0.1667, 0.1667, 0.458], ["Ga", 0.3333, 0.5, 0.458], ["Ga", 0.5, 0.8333, 0.458], ["Ga", 0.5, 0.3333, 0.458], ["Ga", 0.6667, 0.6667, 0.458], ["Ga", 0.8333, 1.0, 0.458], ["Ga", 0.6667, 0.1667, 0.458], ["Ga", 0.8333, 0.5, 0.458], ["Ga", 0.0, 0.8333, 0.458], ["Ga", 1.0, 0.3333, 0.458], ["N", 0.0, 0.5, 0.4436], ["N", 0.1667, 0.8333, 0.4436], ["N", 0.0, 0.0, 0.4436], ["N", 0.1667, 0.3333, 0.4436], ["N", 0.3333, 0.6667, 0.4436], ["N", 0.3333, 0.1667, 0.4436], ["N", 0.5, 0.5, 0.4436], ["N", 0.6667, 0.8333, 0.4436], ["N", 0.5, 0.0, 0.4436], ["N", 0.6667, 0.3333, 0.4436], ["N", 0.8333, 0.6667, 0.4436], ["N", 0.8333, 0.1667, 0.4436], ["Ga", 0.0, 0.5, 0.3993], ["Ga", 0.1667, 0.8333, 0.3993], ["Ga", 0.0, 0.0, 0.3993], ["Ga", 0.1667, 0.3333, 0.3993], ["Ga", 0.3333, 0.6667, 0.3993], ["Ga", 0.3333, 0.1667, 0.3993], ["Ga", 0.5, 0.5, 0.3993], ["Ga", 0.6667, 0.8333, 0.3993], ["Ga", 0.5, 0.0, 0.3993], ["Ga", 0.6667, 0.3333, 0.3993], ["Ga", 0.8333, 0.6667, 0.3993], ["Ga", 0.8333, 0.1667, 0.3993], ["N", 0.1667, 0.6667, 0.3849], ["N", 0.3333, 1.0, 0.3849], ["N", 0.1667, 0.1667, 0.3849], ["N", 0.3333, 0.5, 0.3849], ["N", 0.5, 0.8333, 0.3849], ["N", 0.5, 0.3333, 0.3849], ["N", 0.6667, 0.6667, 0.3849], ["N", 0.8333, 1.0, 0.3849], ["N", 0.6667, 0.1667, 0.3849], ["N", 0.8333, 0.5, 0.3849], ["N", 0.0, 0.8333, 0.3849], ["N", 1.0, 0.3333, 0.3849], ["H", 0.3333, 1.0, 0.3618], ["H", 0.1667, 0.1667, 0.3618], ["H", 0.3333, 0.5, 0.3618], ["H", 0.5, 0.8333, 0.3618], ["H", 0.6667, 0.6667, 0.3618], ["H", 0.6667, 0.1667, 0.3618], ["H", 0.8333, 0.5, 0.3618], ["H", 0.0, 0.8333, 0.3618], ["H", 1.0, 0.3333, 0.3618], ["Ga", 0.001, 0.5005, 0.0005], ["Ga", 0.1635, 0.8333, 0.9989], ["Ga", 0.993, 0.9921, 1.0], ["Ga", 0.1684, 0.3331, 0.997], ["Ga", 0.3317, 0.6674, 0.0004], ["Ga", 0.331, 0.1647, 0.9994], ["Ga", 0.504, 0.5, 0.9998], ["Ga", 0.663, 0.8342, 0.0012], ["Ga", 0.499, 0.0018, 0.0007], ["Ga", 0.667, 0.3334, 0.0021], ["Ga", 0.8343, 0.6678, 0.0013], ["Ga", 0.8346, 0.1654, 0.9992], ["N", 0.1668, 0.6689, 0.0148], ["N", 0.3323, 0.0006, 0.0144], ["N", 0.1624, 0.1629, 0.0129], ["N", 0.3362, 0.5007, 0.0137], ["N", 0.4969, 0.8347, 0.0149], ["N", 0.4981, 0.331, 0.0148], ["N", 0.6666, 0.6681, 0.0143], ["N", 0.8309, 0.9995, 0.0149], ["N", 0.6685, 0.1664, 0.0144], ["N", 0.834, 0.5004, 0.0151], ["N", 0.9986, 0.8316, 0.0157], ["N", 0.0012, 0.3311, 0.0136], ["Ga", 0.1669, 0.6676, 0.0585], ["Ga", 0.3328, 0.0, 0.0584], ["Ga", 0.1659, 0.1664, 0.0577], ["Ga", 0.3335, 0.4998, 0.058], ["Ga", 0.4991, 0.8334, 0.0588], ["Ga", 0.4992, 0.3328, 0.0588], ["Ga", 0.6665, 0.6667, 0.0586], ["Ga", 0.8334, 0.0004, 0.0587], ["Ga", 0.6673, 0.1663, 0.0587], ["Ga", 0.8341, 0.5005, 0.059], ["Ga", 0.0003, 0.8334, 0.059], ["Ga", 0.0005, 0.3327, 0.0579], ["N", 0.0, 0.5, 0.0732], ["N", 0.1667, 0.8333, 0.0732], ["N", 0.0, 0.0, 0.0732], ["N", 0.1667, 0.3333, 0.0732], ["N", 0.3333, 0.6667, 0.0732], ["N", 0.3333, 0.1667, 0.0732], ["N", 0.5, 0.5, 0.0732], ["N", 0.6667, 0.8333, 0.0732], ["N", 0.5, 0.0, 0.0732], ["N", 0.6667, 0.3333, 0.0732], ["N", 0.8333, 0.6667, 0.0732], ["N", 0.8333, 0.1667, 0.0732], ["Ga", 0.0, 0.5, 0.1174], ["Ga", 0.1667, 0.8333, 0.1174], ["Ga", 0.0, 0.0, 0.1174], ["Ga", 0.1667, 0.3333, 0.1174], ["Ga", 0.3333, 0.6667, 0.1174], ["Ga", 0.3333, 0.1667, 0.1174], ["Ga", 0.5, 0.5, 0.1174], ["Ga", 0.6667, 0.8333, 0.1174], ["Ga", 0.5, 0.0, 0.1174], ["Ga", 0.6667, 0.3333, 0.1174], ["Ga", 0.8333, 0.6667, 0.1174], ["Ga", 0.8333, 0.1667, 0.1174], ["N", 0.1667, 0.6667, 0.1319], ["N", 0.3333, 1.0, 0.1319], ["N", 0.1667, 0.1667, 0.1319], ["N", 0.3333, 0.5, 0.1319], ["N", 0.5, 0.8333, 0.1319], ["N", 0.5, 0.3333, 0.1319], ["N", 0.6667, 0.6667, 0.1319], ["N", 0.8333, 1.0, 0.1319], ["N", 0.6667, 0.1667, 0.1319], ["N", 0.8333, 0.5, 0.1319], ["N", 0.0, 0.8333, 0.1319], ["N", 1.0, 0.3333, 0.1319], ["Ga", 0.1667, 0.6667, 0.1761], ["Ga", 0.3333, 1.0, 0.1761], ["Ga", 0.1667, 0.1667, 0.1761], ["Ga", 0.3333, 0.5, 0.1761], ["Ga", 0.5, 0.8333, 0.1761], ["Ga", 0.5, 0.3333, 0.1761], ["Ga", 0.6667, 0.6667, 0.1761], ["Ga", 0.8333, 1.0, 0.1761], ["Ga", 0.6667, 0.1667, 0.1761], ["Ga", 0.8333, 0.5, 0.1761], ["Ga", 0.0, 0.8333, 0.1761], ["Ga", 1.0, 0.3333, 0.1761], ["N", 0.0, 0.5, 0.1906], ["N", 0.1667, 0.8333, 0.1906], ["N", 0.0, 0.0, 0.1906], ["N", 0.1667, 0.3333, 0.1906], ["N", 0.3333, 0.6667, 0.1906], ["N", 0.3333, 0.1667, 0.1906], ["N", 0.5, 0.5, 0.1906], ["N", 0.6667, 0.8333, 0.1906], ["N", 0.5, 0.0, 0.1906], ["N", 0.6667, 0.3333, 0.1906], ["N", 0.8333, 0.6667, 0.1906], ["N", 0.8333, 0.1667, 0.1906], ["Ga", 0.0, 0.5, 0.2348], ["Ga", 0.1667, 0.8333, 0.2348], ["Ga", 0.0, 0.0, 0.2348], ["Ga", 0.1667, 0.3333, 0.2348], ["Ga", 0.3333, 0.6667, 0.2348], ["Ga", 0.3333, 0.1667, 0.2348], ["Ga", 0.5, 0.5, 0.2348], ["Ga", 0.6667, 0.8333, 0.2348], ["Ga", 0.5, 0.0, 0.2348], ["Ga", 0.6667, 0.3333, 0.2348], ["Ga", 0.8333, 0.6667, 0.2348], ["Ga", 0.8333, 0.1667, 0.2348], ["N", 0.1667, 0.6667, 0.2493], ["N", 0.3333, 1.0, 0.2493], ["N", 0.1667, 0.1667, 0.2493], ["N", 0.3333, 0.5, 0.2493], ["N", 0.5, 0.8333, 0.2493], ["N", 0.5, 0.3333, 0.2493], ["N", 0.6667, 0.6667, 0.2493], ["N", 0.8333, 1.0, 0.2493], ["N", 0.6667, 0.1667, 0.2493], ["N", 0.8333, 0.5, 0.2493], ["N", 0.0, 0.8333, 0.2493], ["N", 1.0, 0.3333, 0.2493], ["H", 0.3333, 1.0, 0.2723], ["H", 0.1667, 0.1667, 0.2723], ["H", 0.3333, 0.5, 0.2723], ["H", 0.5, 0.8333, 0.2723], ["H", 0.6667, 0.6667, 0.2723], ["H", 0.6667, 0.1667, 0.2723], ["H", 0.8333, 0.5, 0.2723], ["H", 0.0, 0.8333, 0.2723], ["H", 1.0, 0.3333, 0.2723], ["O", 0.0208, 0.6693, 0.8505], ["Hf", 0.6998, 0.7401, 0.7637], ["Hf", 0.1253, 0.0557, 0.8747], ["Ta", 0.057, 0.5457, 0.8135], ["Hf", 0.7063, 0.5486, 0.6992], ["O", 0.487, 0.9887, 0.6756], ["O", 0.1292, 0.6152, 0.8992], ["O", 0.8629, 0.186, 0.7961], ["O", 0.6372, 0.5255, 0.7731], ["O", 0.2591, 0.0211, 0.7823], ["O", 0.2015, 0.3268, 0.7384], ["Hf", 0.4185, 0.0915, 0.7062], ["O", 0.0939, 0.1745, 0.7881], ["O", 0.591, 0.1662, 0.8507], ["Hf", 0.1372, 0.6145, 0.7006], ["Hf", 0.9917, 0.8187, 0.931], ["Hf", 0.6958, 0.0359, 0.7712], ["N", 0.7733, 0.4586, 0.7313], ["O", 0.6135, 0.1948, 0.7228], ["Hf", 0.4324, 0.7677, 0.8191], ["O", 0.3767, 0.8712, 0.7897], ["O", 0.9359, 0.9401, 0.9601], ["O", 0.6836, 0.3372, 0.9602], ["O", 0.3378, 0.1745, 0.9566], ["N", 0.5203, 0.2863, 0.8066], ["Hf", 0.48, 0.8258, 0.7015], ["O", 0.6993, 0.3715, 0.6755], ["O", 0.3323, 0.6746, 0.9583], ["O", 0.754, 0.3582, 0.9049], ["O", 0.1399, 0.7988, 0.6771], ["N", 0.2005, 0.354, 0.9547], ["Ta", 0.5548, 0.4696, 0.8155], ["O", 0.0512, 0.7062, 0.7296], ["Hf", 0.1991, 0.1317, 0.754], ["O", 0.3148, 0.115, 0.8464], ["N", 0.8626, 0.4492, 0.7877], ["O", 0.7981, 0.924, 0.7858], ["O", 0.6657, 0.7586, 0.9087], ["O", 0.8589, 0.6803, 0.6736], ["O", 0.3648, 0.3934, 0.7873], ["Hf", 0.7106, 0.4957, 0.9325], ["O", 0.4937, 0.6768, 0.7859], ["Ta", 0.8996, 0.6106, 0.763], ["Hf", 0.2232, 0.7857, 0.8735], ["Hf", 0.337, 0.5316, 0.7584], ["N", 0.0828, 0.694, 0.7858], ["N", 0.9311, 0.4017, 0.8452], ["O", 0.0926, 0.1926, 0.8468], ["Hf", 0.862, 0.7028, 0.8367], ["O", 0.4986, 0.025, 0.9583], ["N", 0.1559, 0.86, 0.9573], ["O", 0.6026, 0.15, 0.7825], ["Hf", 0.158, 0.4962, 0.9339], ["O", 0.2807, 0.6663, 0.7387], ["O", 0.6091, 0.9525, 0.8153], ["Hf", 0.4853, 0.7765, 0.9273], ["N", 0.8183, 0.7277, 0.7298], ["N", 0.4063, 0.2482, 0.7345], ["O", 0.0156, 0.432, 0.7292], ["O", 0.3662, 0.8511, 0.9086], ["Hf", 0.0112, 0.292, 0.7605], ["Ta", 0.9377, 0.4752, 0.8854], ["Hf", 0.8352, 0.0145, 0.7051], ["Hf", 0.9175, 0.0543, 0.8217], ["N", 0.8347, 0.1579, 0.7358], ["N", 0.7094, 0.4731, 0.8417], ["O", 0.6387, 0.8429, 0.96], ["O", 0.9827, 0.4746, 0.6745], ["O", 0.8358, 0.1637, 0.6766], ["N", 0.1658, 0.9124, 0.8963], ["O", 0.3796, 0.5698, 0.9094], ["Hf", 0.594, 0.3147, 0.7579], ["O", 0.0096, 0.0266, 0.73], ["O", 0.9628, 0.9744, 0.9044], ["O", 0.5038, 0.7728, 0.8635], ["N", 0.3223, 0.6717, 0.6782], ["O", 0.8082, 0.0579, 0.8553], ["O", 0.882, 0.6264, 0.9044], ["Hf", 0.478, 0.2653, 0.8719], ["O", 0.5327, 0.4819, 0.9582], ["O", 0.3898, 0.9148, 0.8464], ["O", 0.5509, 0.4463, 0.9008], ["O", 0.2085, 0.9765, 0.7257], ["Hf", 0.3228, 0.993, 0.9318], ["N", 0.6537, 0.0029, 0.9091], ["Hf", 0.5377, 0.6121, 0.8778], ["O", 0.2014, 0.3385, 0.6751], ["Hf", 0.6129, 0.9942, 0.8639], ["O", 0.9622, 0.9692, 0.6749], ["O", 0.4139, 0.9276, 0.7297], ["O", 0.4719, 0.5492, 0.7268], ["Hf", 0.2267, 0.3479, 0.8201], ["O", 0.0239, 0.5034, 0.9601], ["Hf", 0.3564, 0.345, 0.9346], ["Hf", 0.353, 0.3614, 0.7005], ["O", 0.6676, 0.6789, 0.8394], ["O", 0.6612, 0.864, 0.6779], ["O", 0.8358, 0.659, 0.9592], ["Hf", 0.8221, 0.3177, 0.7059], ["O", 0.8137, 0.1395, 0.9566], ["N", 0.4114, 0.4392, 0.8465], ["O", 0.9951, 0.3631, 0.9051], ["O", 0.8561, 0.7222, 0.7919], ["Hf", 0.8024, 0.9665, 0.9303], ["Hf", 0.2386, 0.8403, 0.7577], ["Hf", 0.6696, 0.1724, 0.9325], ["O", 0.6501, 0.8772, 0.7365], ["Hf", 0.0083, 0.8506, 0.7041], ["O", 0.3522, 0.1867, 0.6753], ["Hf", 0.417, 0.0632, 0.8131], ["Hf", 0.7417, 0.3195, 0.8222], ["N", 0.1527, 0.4554, 0.7925], ["O", 0.2354, 0.6451, 0.8373], ["O", 0.4926, 0.1591, 0.9071], ["O", 0.2899, 0.2254, 0.896], ["O", 0.9727, 0.9156, 0.8418], ["O", 0.5241, 0.4892, 0.6744]]}, "definitions": "The barrier for holes is the channel's valence edge less the insulator's, and that for electrons is the insulator's conduction edge less the channel's. By our own rule, the glass's valence edge passes over one filled level for every 20 anions, which in oxides usually puts it 0.2 to 0.7 eV under the highest, and with nitrogen can put it further. Its conduction edge passes over up to as many empty levels that are spread over fewer than ten atoms.", "run_times": ["r²SCAN and HSE06 on the channel's crystal (4 atoms): 11 s on 16 vCPUs (Intel Xeon).", "melt, quench and vibrations of the glass with PET-MAD, 6 runs (100 atoms): 793 to 1,960 s each on 4 vCPUs (AMD EPYC, Intel Xeon).", "r²SCAN relaxation of the glass in the DFT code, 6 runs (100 atoms): 188 to 767 s each on 16 vCPUs (AMD EPYC).", "levels of the glass in the DFT code, once with HSE06 and twice with dielectric-dependent PBE0, 6 runs (100 atoms): 461 to 611 s each on 16 vCPUs (AMD EPYC, Intel Xeon).", "melt and quench of the insulator on the channel with PET-MAD, 10 runs (285 atoms): 1,382 to 2,655 s each on 16 vCPUs (AMD EPYC).", "r²SCAN relaxation of the stack in the DFT code, 10 runs (375 atoms): 460 to 937 s each on 16 vCPUs (AMD EPYC, Intel Xeon)."]}